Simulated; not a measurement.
{"material": "amorphous SiO₂/largely crystalline HfO₂ with an oxide layer of 75% Te and 25% Zr", "family": "dipole layers between amorphous silica and largely crystalline hafnia", "design": {"dopant": "Te", "codopant": "Zr", "share": 25}, "added_cations_1e14_per_cm2": {"Te": 5.44, "Zr": 1.81}, "method": "Learned potentials made this structure. NEP89 quenched the two films, and PET-MAD relaxed them, and then, with every mass set to 25 u, melted the middle of the stack at 5000 K, held it at 3200 K for 4.5 ps, cooled it to 1400 K in 9 ps and then to 100 K, and relaxed it. r²SCAN at 500 eV (PAW, Γ point, dipole correction) then relaxed it for up to 12 steps, towards 0.12 eV/Å. Atoms tagged 0 stayed where the potentials put them, and those tagged 2 moved as one body. The undoped stacks' and crystalline oxides' values were calculated beforehand in the DFT code, with the same PAW files. A threshold shift is the vacuum step of a blank, which is the same stack with a layer of HfO₂, less this stack's.", "check_against_measurements": "This method missed its check: for six elements, differences between mean shifts were 0.32 V off, where 0.25 was allowed and predicting no change gives 0.44. That supports a large change's direction, and not its size. The other quantities are unchecked. No measured shift was compared for Te. No measured shift was compared for Zr.", "limits": "There is no silicon channel, gate metal or fixed charge, and the layer was put at the interface by hand. The potentials have no explicit long-range electrostatics. PET-MAD's energies favour large dipoles more than r²SCAN's do, so it probably exaggerates differences between layers. The slab's free faces can set its gap. The melt's height is fixed by an assumed volume for each oxide, which the added thickness mostly repeats.", "note": "This is one small glass. Its step scatters from glass to glass by 0.6 to 1.2 V, depending on the layer, so only the mean of many is a prediction. A state's shares are as the DFT code divides it among the atoms, and another division would give other shares.", "zero_of_the_shifts": "The blank only adds HfO₂ to HfO₂, which should shift nothing, yet its vacuum step lies 0.26 ± 0.05 V from that of the stack with no layer, for an unknown cause. So the zero of these shifts is unsure by about that much, and those from the blank were mostly more negative than the measured ones.", "threshold_shift_of_all_cells_V": {"mean": -0.697, "standard_error": 0.067, "cells": 126, "mean_from_the_stack_with_no_layer": -0.439}, "r2SCAN": {"vacuum_step_hafnia_less_silica_eV": -1.027, "slab_gap_eV": 3.311, "highest_filled_state_shares": {"O": 0.95, "Si": 0.04, "Hf": 0.0, "Te": 0.01, "Zr": 0.0}, "lowest_empty_state_shares": {"O": 0.45, "Si": 0.0, "Hf": 0.02, "Te": 0.48, "Zr": 0.04}, "threshold_shift_V": -0.561, "largest_force_left_eV_per_angstrom": 0.053, "dopants": {"Te": {"effective_coordination_number": 3.09, "oxygen_bond_angstrom": 1.89, "share_of_its_oxygens_on_Si": 0.29, "share_of_its_oxygens_on_Hf": 0.41}, "Zr": {"effective_coordination_number": 5.76, "oxygen_bond_angstrom": 2.107, "share_of_its_oxygens_on_Si": 0.0, "share_of_its_oxygens_on_Hf": 0.6}}, "Si_O_Si_bridges": 46, "oxygens_on_one_Si": 5, "O_O_bonds": 0}, "structure_from_the_learned_potentials": {"cell_angstrom": [10.5, 10.5, 30.0], "elements": "O Si O O Si O O O O O O O Si Si O O Si Si O O Si O O O O O O Si Si O Si Si O Si Si Si O Si O O O Si Si O O O O O Si Si O O Si Si O O O O O O Si O O O O Si O O O O Si O O O O Hf O O Hf O O O O O O O Hf O O O O O O Hf O O O O Hf O O O Hf Hf O O Hf Hf O O O O O O O O Hf O Hf O Hf Hf O Hf O Hf O Hf O Hf Hf O Hf O O Hf O Hf Hf O O Hf O Hf Te Te O O Te Zr O Te O Te O O O Zr O O O O O O O Te O O", "tags": "111010100010011100000100100111111011000101011111000100100001010010110010122222112211112221212122112212111122211111121222122221212111212122211211111111111111111111111111", "positions_angstrom": [[2.093, 1.57, 12.118], [1.889, 6.528, 11.102], [10.258, 1.266, 10.936], [10.174, 3.996, 5.291], [6.08, 1.397, 11.885], [6.128, 1.006, 5.768], [5.722, 1.412, 10.295], [4.032, 7.667, 8.392], [0.287, 7.834, 7.606], [8.171, 8.088, 7.956], [5.463, 0.047, 12.5], [9.475, 1.37, 5.682], [5.433, 10.312, 6.663], [3.082, 4.011, 9.577], [9.721, 8.294, 9.945], [8.295, 9.75, 11.306], [9.619, 8.668, 8.356], [2.504, 10.096, 6.924], [2.319, 4.42, 5.669], [2.261, 8.677, 6.122], [0.765, 8.012, 6.062], [7.232, 7.355, 10.016], [1.303, 0.606, 6.551], [10.314, 9.224, 5.451], [8.891, 9.859, 15.2], [5.412, 8.695, 6.345], [7.575, 3.194, 5.592], [4.393, 6.671, 12.779], [4.206, 9.514, 12.412], [4.468, 3.844, 10.394], [6.658, 6.382, 12.134], [8.688, 0.804, 10.921], [10.14, 4.094, 9.896], [4.936, 7.294, 7.088], [5.16, 4.111, 11.854], [1.054, 2.306, 11.103], [6.409, 2.52, 7.895], [6.594, 1.3, 8.956], [6.242, 6.45, 7.535], [2.017, 2.75, 9.858], [8.523, 5.543, 8.514], [8.38, 8.193, 10.877], [10.264, 0.127, 6.335], [8.13, 1.15, 9.444], [8.139, 7.198, 12.173], [2.994, 10.07, 13.396], [6.688, 4.793, 11.644], [5.271, 6.869, 11.364], [9.132, 2.937, 5.999], [0.816, 5.0, 5.923], [6.099, 10.469, 8.146], [1.947, 7.768, 10.06], [6.217, 2.586, 6.27], [9.75, 4.507, 8.388], [2.309, 5.26, 10.218], [9.269, 3.171, 7.603], [0.504, 5.069, 7.521], [4.152, 6.164, 6.211], [0.719, 6.55, 5.358], [3.871, 9.298, 10.805], [3.755, 4.588, 6.442], [2.752, 6.879, 12.393], [2.544, 9.824, 8.516], [3.454, 4.271, 8.006], [1.279, 2.109, 18.568], [7.463, 6.754, 8.528], [5.412, 2.678, 12.566], [7.728, 1.573, 12.004], [3.888, 0.28, 6.522], [4.923, 3.544, 5.943], [3.175, 8.634, 9.459], [9.679, 10.195, 7.798], [6.846, 4.577, 20.217], [2.782, 2.428, 22.689], [0.056, 2.42, 22.884], [4.186, 7.669, 23.18], [2.814, 0.671, 24.64], [8.066, 0.672, 24.641], [0.053, 7.822, 18.912], [6.827, 7.324, 20.527], [0.05, 5.916, 22.888], [8.06, 4.17, 24.655], [1.429, 4.209, 20.159], [4.065, 7.946, 16.527], [3.943, 4.282, 21.089], [6.352, 1.75, 19.762], [9.433, 4.166, 23.18], [2.81, 4.168, 24.65], [0.375, 0.665, 24.699], [7.423, 2.888, 15.242], [2.773, 5.914, 22.692], [9.81, 5.887, 19.074], [8.023, 5.914, 22.694], [8.389, 5.882, 20.58], [8.032, 2.43, 22.694], [0.056, 9.414, 22.881], [6.561, 9.712, 19.034], [4.098, 7.314, 21.111], [1.523, 2.419, 24.272], [8.062, 7.667, 24.645], [3.554, 5.865, 19.036], [5.621, 7.674, 24.709], [5.285, 5.982, 19.981], [10.239, 0.808, 19.212], [4.799, 3.113, 16.361], [9.231, 4.189, 21.189], [4.186, 4.17, 23.179], [6.774, 2.422, 24.276], [5.302, 9.419, 22.888], [3.945, 0.642, 20.919], [8.899, 0.704, 20.918], [6.052, 6.374, 18.129], [9.27, 7.736, 21.039], [1.25, 9.542, 15.757], [9.37, 4.218, 16.719], [0.371, 7.668, 24.704], [7.857, 2.649, 20.57], [5.626, 0.67, 24.702], [9.438, 7.665, 23.177], [5.619, 4.17, 24.708], [7.736, 9.15, 20.592], [4.192, 0.672, 23.176], [2.81, 7.667, 24.647], [6.77, 5.92, 24.28], [5.307, 2.423, 22.887], [7.933, 9.837, 17.309], [5.299, 5.922, 22.893], [2.382, 9.609, 20.598], [2.78, 9.418, 22.691], [2.459, 5.949, 20.614], [2.631, 9.03, 17.333], [3.86, 2.394, 18.896], [1.522, 9.415, 24.272], [3.502, 0.446, 17.256], [8.032, 9.418, 22.692], [2.622, 2.525, 20.468], [0.368, 4.166, 24.706], [9.443, 0.667, 23.174], [6.772, 9.419, 24.274], [3.696, 9.276, 19.136], [1.462, 7.419, 17.653], [1.518, 5.914, 24.276], [9.058, 9.34, 19.099], [4.903, 0.508, 18.96], [6.522, 2.783, 16.993], [10.156, 8.516, 15.346], [4.52, 8.246, 13.33], [0.346, 6.263, 11.663], [9.342, 3.265, 15.135], [0.269, 4.019, 18.37], [9.294, 2.709, 19.158], [1.58, 0.705, 13.787], [1.678, 4.03, 16.996], [5.654, 6.954, 16.366], [6.764, 8.442, 16.348], [2.272, 1.863, 15.042], [1.342, 0.855, 20.793], [2.903, 2.434, 17.016], [9.303, 4.689, 13.905], [6.013, 6.404, 13.616], [4.188, 4.973, 12.802], [9.45, 8.162, 17.068], [1.113, 9.719, 18.836], [1.425, 7.716, 20.514], [0.508, 3.469, 12.165], [9.673, 4.763, 11.75], [9.269, 0.779, 17.461], [6.364, 0.896, 17.075]]}, "structure_after_r2SCAN": {"cell_angstrom": [10.5, 10.5, 30.0], "elements": "O Si O O Si O O O O O O O Si Si O O Si Si O O Si O O O O O O Si Si O Si Si O Si Si Si O Si O O O Si Si O O O O O Si Si O O Si Si O O O O O O Si O O O O Si O O O O Si O O O O Hf O O Hf O O O O O O O Hf O O O O O O Hf O O O O Hf O O O Hf Hf O O Hf Hf O O O O O O O O Hf O Hf O Hf Hf O Hf O Hf O Hf O Hf Hf O Hf O O Hf O Hf Hf O O Hf O Hf Te Te O O Te Zr O Te O Te O O O Zr O O O O O O O Te O O", "tags": "111010100010011100000100100111111011000101011111000100100001010010110010122222112211112221212122112212111122211111121222122221212111212122211211111111111111111111111111", "positions_angstrom": [[2.12, 1.657, 12.002], [1.876, 6.541, 11.081], [10.263, 1.276, 10.888], [10.174, 3.996, 5.291], [6.111, 1.408, 11.88], [6.128, 1.006, 5.768], [5.733, 1.434, 10.295], [4.032, 7.667, 8.392], [0.287, 7.834, 7.606], [8.171, 8.088, 7.956], [5.554, 0.021, 12.469], [9.475, 1.37, 5.682], [5.433, 10.312, 6.663], [3.062, 4.019, 9.562], [9.72, 8.289, 9.942], [8.294, 9.77, 11.276], [9.619, 8.668, 8.356], [2.504, 10.096, 6.924], [2.319, 4.42, 5.669], [2.261, 8.677, 6.122], [0.765, 8.012, 6.062], [7.226, 7.35, 10.017], [1.303, 0.606, 6.551], [10.314, 9.224, 5.451], [9.125, 9.964, 14.873], [5.412, 8.695, 6.345], [7.575, 3.194, 5.592], [4.367, 6.687, 12.728], [4.247, 9.552, 12.375], [4.429, 3.818, 10.397], [6.629, 6.404, 12.035], [8.697, 0.824, 10.898], [10.153, 4.089, 9.881], [4.936, 7.294, 7.088], [5.139, 4.1, 11.841], [1.027, 2.354, 11.021], [6.409, 2.52, 7.895], [6.594, 1.3, 8.956], [6.242, 6.45, 7.535], [1.971, 2.786, 9.759], [8.523, 5.543, 8.514], [8.379, 8.211, 10.869], [10.264, 0.127, 6.335], [8.133, 1.153, 9.421], [8.119, 7.216, 12.153], [3.077, 10.226, 13.306], [6.649, 4.807, 11.582], [5.222, 6.886, 11.297], [9.132, 2.937, 5.999], [0.816, 5.0, 5.923], [6.099, 10.469, 8.146], [1.951, 7.796, 10.064], [6.217, 2.586, 6.27], [9.75, 4.507, 8.388], [2.308, 5.281, 10.201], [9.269, 3.171, 7.603], [0.504, 5.069, 7.521], [4.152, 6.164, 6.211], [0.719, 6.55, 5.358], [3.905, 9.325, 10.772], [3.755, 4.588, 6.442], [2.718, 6.861, 12.392], [2.544, 9.824, 8.516], [3.454, 4.271, 8.006], [1.493, 2.266, 18.296], [7.463, 6.754, 8.528], [5.42, 2.677, 12.566], [7.756, 1.606, 11.982], [3.888, 0.28, 6.522], [4.923, 3.544, 5.943], [3.188, 8.644, 9.456], [9.679, 10.195, 7.798], [7.081, 4.745, 19.903], [3.0, 2.584, 22.395], [0.274, 2.576, 22.59], [4.404, 7.826, 22.885], [3.032, 0.827, 24.346], [8.284, 0.828, 24.346], [0.274, 7.987, 18.602], [7.058, 7.501, 20.282], [0.268, 6.072, 22.594], [8.278, 4.327, 24.361], [1.661, 4.367, 19.897], [4.32, 8.131, 16.302], [4.166, 4.437, 20.799], [6.573, 1.928, 19.45], [9.651, 4.323, 22.885], [3.028, 4.324, 24.356], [0.593, 0.821, 24.405], [7.632, 3.004, 15.036], [2.991, 6.07, 22.398], [10.058, 6.052, 18.799], [8.241, 6.07, 22.4], [8.621, 6.047, 20.294], [8.25, 2.586, 22.4], [0.274, 9.571, 22.586], [6.782, 9.884, 18.752], [4.312, 7.474, 20.822], [1.741, 2.575, 23.978], [8.28, 7.824, 24.351], [3.807, 6.027, 18.744], [5.839, 7.83, 24.415], [5.532, 6.167, 19.698], [10.454, 0.958, 18.911], [4.984, 3.269, 16.077], [9.455, 4.351, 20.884], [4.404, 4.327, 22.885], [6.992, 2.578, 23.982], [5.52, 9.575, 22.593], [4.168, 0.8, 20.628], [9.11, 0.85, 20.621], [6.33, 6.639, 17.896], [9.5, 7.905, 20.736], [1.407, 9.687, 15.483], [9.522, 4.342, 16.537], [0.589, 7.824, 24.41], [8.07, 2.811, 20.285], [5.844, 0.827, 24.408], [9.656, 7.822, 22.882], [5.837, 4.327, 24.414], [7.973, 9.318, 20.304], [4.41, 0.829, 22.881], [3.028, 7.824, 24.352], [6.988, 6.076, 23.985], [5.525, 2.579, 22.592], [8.126, 10.007, 17.018], [5.517, 6.078, 22.599], [2.601, 9.76, 20.309], [2.998, 9.574, 22.397], [2.7, 6.108, 20.318], [2.849, 9.203, 17.039], [4.074, 2.552, 18.61], [1.74, 9.571, 23.977], [3.697, 0.617, 16.969], [8.25, 9.574, 22.398], [2.846, 2.681, 20.188], [0.586, 4.322, 24.411], [9.661, 0.823, 22.88], [6.99, 9.576, 23.979], [3.91, 9.439, 18.843], [1.659, 7.594, 17.318], [1.736, 6.071, 23.982], [9.272, 9.504, 18.786], [5.109, 0.666, 18.665], [6.682, 2.957, 16.749], [10.345, 8.607, 15.07], [4.466, 8.259, 13.286], [0.328, 6.289, 11.622], [9.533, 3.376, 14.982], [0.47, 4.179, 18.142], [9.504, 2.834, 18.875], [1.614, 0.795, 13.661], [1.842, 4.201, 16.74], [5.885, 7.126, 16.126], [6.974, 8.616, 16.035], [2.306, 2.0, 14.859], [1.556, 1.001, 20.508], [3.078, 2.612, 16.741], [9.442, 4.846, 13.806], [6.004, 6.449, 13.528], [4.188, 4.987, 12.783], [9.629, 8.286, 16.774], [1.336, 9.876, 18.54], [1.656, 7.866, 20.192], [0.462, 3.481, 12.12], [9.661, 4.805, 11.72], [9.485, 0.932, 17.131], [6.55, 1.079, 16.807]]}, "run_times": ["melt and quench of 2 cells with the learned potential PET-MAD, 64 runs (168 atoms): 2,189 to 7,628 s each on 4 vCPUs (AMD EPYC, Intel Xeon).", "r²SCAN relaxation, 128 runs (168 atoms): 124 to 956 s each on 16 vCPUs (AMD EPYC, Intel Xeon).", "HSE06 single point, 3 runs (168 atoms): 392 to 545 s each on 16 vCPUs (AMD EPYC)."]}